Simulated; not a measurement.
{"series": "A molecule breaks one of a surface atom's bonds (the proton's relay: H₂O; the surface: 4H-SiC(000-1), with one H on each top C atom; the site: 1; the bond: to H; the atom's end groups: H; the atom's bonds to the solid: 3)", "what_changes": "the etchant", "about": "These values are gathered from the members' own records, and the series may have further members that aren't given here. A pair of members is compared in the methods that have both. The methods disagree on it if two put it in opposite orders, each by more than any stated margin, and it's otherwise too close to tell if one is within that margin. Signs are counted likewise. A percentage is null where the mean size is within the margin. Agreement between methods doesn't show that they're right.", "quantities": [{"quantity": "the adsorption energy, in eV", "methods_and_checks": ["Plane-wave PAW DFT on slabs in VASP 6.6.1, with no zero-point terms. A learned potential proposed the structures, r²SCAN+rVV10 converged them, and any other method is a single point on those. Where 17 saddles from the same search were set against experiments, mostly for small molecules on silicon and metals, r²SCAN+rVV10's energy from the gas was off by 0.38 eV on average (70% of their mean size), and too low in 16. Against seven measured activation energies of eliminations from silanes, halodisilanes and germanes in the gas, r²SCAN+rVV10 with zero-point terms was off by 0.18 eV on average (8%), and missed our mark on the changes between like reactions (0.28 eV off, or about 100% of their mean size). On those molecules ωB97M-V (7%) and CCSD(T) (5%) met our marks. The highest step of one atom's removal didn't predict the measured activation energies of eight whole etches of Si and SiO₂, and missed our mark. Three of those, all by halogens or their atoms, had a stage for which no path to a stable product was found, and the other five were off by 0.8 eV on average (about 80%). These checks, and any counts of repeated searches, are from calculations in our DFT code, another code. The quickest 26 of 28 steps that were searched afresh in both codes had the same sort of outcome, though in one a search found only a part of the path. Their r²SCAN+rVV10 barriers and other energies differed by a mean 0.018 eV (under 2%), and by at most 0.05 eV but for two reaction energies (0.13 and 0.28 eV), whose searches probably found different products. The other 2 weren't compared. RPBE has no dispersion term, so can put a state that dispersion binds, as it does a large adsorbed molecule, far too high. The methods' agreement is therefore also counted without it."], "members": [{"member": "HF", "note": "Its own record lists a doubt.", "r²SCAN+rVV10": -0.74, "HSE06-D3(BJ)": -0.7, "rev-vdW-DF2": -0.67, "RPBE": -0.26}, {"member": "H₂O", "note": "Its own record lists a doubt.", "r²SCAN+rVV10": -0.54, "HSE06-D3(BJ)": -0.52, "rev-vdW-DF2": -0.49, "RPBE": -0.05}], "agreement": {"margin": 0.03, "all methods but RPBE": {"on_each_member's_sign": {"agree": 2, "disagree": 0}, "on_each_pair's_order": {"agree": 1, "disagree": 0}}, "all methods": {"on_each_member's_sign": {"agree": 2, "disagree": 0}, "on_each_pair's_order": {"agree": 1, "disagree": 0}}, "HSE06-D3(BJ) against r²SCAN+rVV10": {"on_each_member's_sign": {"agree": 2, "disagree": 0}, "on_each_pair's_order": {"agree": 1, "disagree": 0}, "mean_difference": 0.03, "mean_absolute_difference_as_percent_of_the_mean_size": 4.7, "mean_absolute_difference_in_changes_between_members_as_percent_of_their_mean_size": 10.0}, "rev-vdW-DF2 against r²SCAN+rVV10": {"on_each_member's_sign": {"agree": 2, "disagree": 0}, "on_each_pair's_order": {"agree": 1, "disagree": 0}, "mean_difference": 0.06, "mean_absolute_difference_as_percent_of_the_mean_size": 9.4, "mean_absolute_difference_in_changes_between_members_as_percent_of_their_mean_size": 10.0}, "RPBE against r²SCAN+rVV10": {"on_each_member's_sign": {"agree": 2, "disagree": 0}, "on_each_pair's_order": {"agree": 1, "disagree": 0}, "mean_difference": 0.485, "mean_absolute_difference_as_percent_of_the_mean_size": 75.8, "mean_absolute_difference_in_changes_between_members_as_percent_of_their_mean_size": 5.0}}}, {"quantity": "the reaction energy, in eV", "methods_and_checks": ["Plane-wave PAW DFT on slabs in VASP 6.6.1, with no zero-point terms. A learned potential proposed the structures, r²SCAN+rVV10 converged them, and any other method is a single point on those. Where 17 saddles from the same search were set against experiments, mostly for small molecules on silicon and metals, r²SCAN+rVV10's energy from the gas was off by 0.38 eV on average (70% of their mean size), and too low in 16. Against seven measured activation energies of eliminations from silanes, halodisilanes and germanes in the gas, r²SCAN+rVV10 with zero-point terms was off by 0.18 eV on average (8%), and missed our mark on the changes between like reactions (0.28 eV off, or about 100% of their mean size). On those molecules ωB97M-V (7%) and CCSD(T) (5%) met our marks. The highest step of one atom's removal didn't predict the measured activation energies of eight whole etches of Si and SiO₂, and missed our mark. Three of those, all by halogens or their atoms, had a stage for which no path to a stable product was found, and the other five were off by 0.8 eV on average (about 80%). These checks, and any counts of repeated searches, are from calculations in our DFT code, another code. The quickest 26 of 28 steps that were searched afresh in both codes had the same sort of outcome, though in one a search found only a part of the path. Their r²SCAN+rVV10 barriers and other energies differed by a mean 0.018 eV (under 2%), and by at most 0.05 eV but for two reaction energies (0.13 and 0.28 eV), whose searches probably found different products. The other 2 weren't compared. RPBE has no dispersion term, so can put a state that dispersion binds, as it does a large adsorbed molecule, far too high. The methods' agreement is therefore also counted without it."], "members": [{"member": "HF", "note": "Its own record lists a doubt.", "r²SCAN+rVV10": 1.38, "HSE06-D3(BJ)": 1.56, "rev-vdW-DF2": 1.25, "RPBE": 1.44}, {"member": "H₂O", "note": "Its own record lists a doubt.", "r²SCAN+rVV10": 1.43, "HSE06-D3(BJ)": 1.55, "rev-vdW-DF2": 1.28, "RPBE": 1.58}], "agreement": {"margin": 0.03, "all methods but RPBE": {"on_each_member's_sign": {"agree": 2, "disagree": 0}, "on_each_pair's_order": {"agree": 0, "disagree": 0, "too_close_to_tell": 1}}, "all methods": {"on_each_member's_sign": {"agree": 2, "disagree": 0}, "on_each_pair's_order": {"agree": 0, "disagree": 0, "too_close_to_tell": 1}}, "HSE06-D3(BJ) against r²SCAN+rVV10": {"on_each_member's_sign": {"agree": 2, "disagree": 0}, "on_each_pair's_order": {"agree": 0, "disagree": 0, "too_close_to_tell": 1}, "mean_difference": 0.15, "mean_absolute_difference_as_percent_of_the_mean_size": 10.7, "mean_absolute_difference_in_changes_between_members_as_percent_of_their_mean_size": 120.0}, "rev-vdW-DF2 against r²SCAN+rVV10": {"on_each_member's_sign": {"agree": 2, "disagree": 0}, "on_each_pair's_order": {"agree": 0, "disagree": 0, "too_close_to_tell": 1}, "mean_difference": -0.14, "mean_absolute_difference_as_percent_of_the_mean_size": 10.0, "mean_absolute_difference_in_changes_between_members_as_percent_of_their_mean_size": 40.0}, "RPBE against r²SCAN+rVV10": {"on_each_member's_sign": {"agree": 2, "disagree": 0}, "on_each_pair's_order": {"agree": 1, "disagree": 0}, "mean_difference": 0.105, "mean_absolute_difference_as_percent_of_the_mean_size": 7.5, "mean_absolute_difference_in_changes_between_members_as_percent_of_their_mean_size": 180.0}}}]}